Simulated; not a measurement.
{"formula": "UIrGa", "space_group": "P-62m", "property": "altermagnetism and spin splitting", "method": {"name": "r²SCAN", "program": "dft", "known_error": "Its classing of a given order agreed with a second analysis for all 137 antiferromagnets in our tests, so it is as sure as the calculated order and structure."}, "notes": ["The values leave out spin–orbit coupling.", "The remaining notes are on the crystal's structure and ground state.", "A partly filled 5f shell has several states in r²SCAN, and a calculation can end in one that is up to 0.1 eV per atom above the lowest, with another gap and another ranking of the magnetic orders. In our tests, r²SCAN's volumes for metals with moments on uranium ran from 4% too small to 7% too large.", "The moments on uranium are the spins alone, without the orbital moment, which opposes the spin and is usually as large or larger. The real moments on uranium, and their order, may be quite different, and in many such metals they vanish.", "DFT can miss strong correlation in the 5f bands of uranium, so the real states at the Fermi level may be quite different.", "r²SCAN can give a metal moments that are too large, or that the real one lacks, and can choose the wrong order."], "caution": "The crystal's structure or ground state is in some doubt; see the notes after the results.", "structure": {"cell": {"a": 7.019, "c": 3.991}, "sites": [["U", "3f", 0.4216, 0, 0], ["Ir", "1a", 0, 0, 0], ["Ir", "2d", "1/3", "2/3", 0.5], ["Ga", "3g", 0.7604, 0, 0.5]], "relaxed_in": "r²SCAN", "starting_structure": "a calculated one from the Open Quantum Materials Database"}, "values": {"is_altermagnet": false, "largest_spin_moment_within_a_sphere_μB": 1.91}, "ground_state": {"method": "r²SCAN", "program": "dft", "energy_above_hull_meV_per_atom": 0, "magnetic_order": "antiferromagnetic"}, "notes_on_the_results": {"notes": ["In the calculated order, spins are opposed in 2/3 of the U–U pairs at 3.64 Å and in all at 3.99 Å. The real crystal's pattern can be another.", "It isn't an altermagnet, since a translation takes one spin's atoms to the other's, which makes the two spins' bands the same at every k-point. None of the orders that were searched is one.", "The remaining notes are on the crystal's structure and ground state.", "In its magnetic order, a distortion shifts atoms by up to 0.02 Å, which is averaged out in the structure that is given."]}}